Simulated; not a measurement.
{"formula": "Yb2Ni7", "space_group": "R-3m", "property": "plasma frequency and Fermi velocity", "method": {"name": "r²SCAN", "program": "The DFT code and BoltzTraP2 26.3.1", "known_error": "In our tests on 28 metals, its plasma frequencies missed the measured ones by 13% in the median and were mostly too high, most of all in the magnets Fe and FeSn, at 1.7 and 2.6 times the measured."}, "notes": ["BoltzTraP2 interpolated the bands from 713 irreducible k-points. The sums over the Fermi surface are at 300 K, without spin–orbit coupling. The plasma frequency is Drude's, unscreened. All electrons are taken to have one mean free path λ, which isn't calculated. Correlations that make electrons heavier are left out.", "These are the figures of the magnetic order that is given, and can change much with that order.", "The remaining notes are on the crystal's structure and ground state.", "r²SCAN binds trivalent Yb too weakly, by about 0.6 eV for each Yb atom beyond its usual error, and divalent YbCl₂ by 0.4, in our tests against measurement. It also puts Yb's filled 4f levels too high, which narrows the gap of a compound of divalent Yb or closes it.", "r²SCAN can give a metal moments that are too large, or that the real one lacks, and can choose the wrong order."], "caution": "The crystal's structure or ground state is in some doubt; see the notes after the results.", "structure": {"cell": {"a": 4.881, "c": 35.623}, "sites": [["Yb", "6c", 0, 0, 0.3518], ["Yb", "6c", 0, 0, 0.4486], ["Ni", "3a", 0, 0, 0], ["Ni", "6c", 0, 0, 0.1119], ["Ni", "6c", 0, 0, 0.2218], ["Ni", "9d", 0.5, 0, 0.5], ["Ni", "18h", 0.1665, 0.8335, 0.724]], "relaxed_in": "r²SCAN", "starting_structure": "a calculated one from the Materials Project"}, "values": {"plasma_frequency_eV": 2.84, "rms_fermi_velocity_1e5_m_per_s": 1.54, "resistivity_times_mean_free_path_1e-16_ohm_m2": 14.5, "lowest_plasma_frequency_eV": 2.44, "highest_plasma_frequency_eV": 3.02, "resistivity_times_mean_free_path_along_best_axis_1e-16_ohm_m2": 13.7, "resistivity_times_mean_free_path_along_worst_axis_1e-16_ohm_m2": 16.4, "spin_polarisation_of_current_percent": 53}, "ground_state": {"method": "r²SCAN", "program": "dft", "energy_above_hull_meV_per_atom": 0, "magnetic_order": "ferromagnetic", "kind_of_order_is_decided_in_this_method": false}, "notes_on_the_results": {"notes": ["The plasma frequency is 3.02 eV in the ab plane and 2.44 along c, with a root mean square of 2.84.", "The resistivity times λ is 13.7 × 10⁻¹⁶ Ω m² in the ab plane and 16.4 along c, with a harmonic mean of 14.5.", "The mean plasma frequency is 2.48 eV for the majority spin and 1.38 eV for the minority spin, which add in squares. In these sums the two spins have 0.20 and 1.57 states per eV and atom, with root-mean-square velocities of 3.99 and 0.79 × 10⁵ m/s. With one relaxation time, the current's spin polarisation is 53%, in favour of the majority spin.", "The remaining notes are on the crystal's structure and ground state.", "The magnetic order is undecided, since the lowest states are too close to rank with confidence.", "Spin–orbit coupling takes the ground state's density of states at the Fermi level from 1.67 to 2.20 per eV per atom. So large a change may come from a sharp peak, and is then unreliable."]}, "run_times": {"this_property": ["r²SCAN single point with band energies, with its SCF unconverged, 14 runs (18 atoms, 432 k-points, spin-polarised): from 2.9 min (bands at 160 k-points) to 5.1 min (bands at 179 k-points) on 16 vCPUs (AMD EPYC), summing to 55 min.", "r²SCAN single point with band energies, 14 runs (18 atoms, 432 k-points, spin-polarised): from 6.2 min (bands at 128 k-points) to 9.2 min (bands at 179 k-points) on 32 vCPUs (AMD EPYC), summing to 1.8 h.", "BoltzTraP2, band interpolation and Boltzmann transport, 4 runs (18 atoms, 42 bands): from 13 s (104 irreducible k-points) to 19 s (713 irreducible k-points) on 4 vCPUs (AMD EPYC), summing to 61 s.", "Together these used 71 vCPU-hours."]}}